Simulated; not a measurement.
{"formula": "Y2ScGe2", "space_group": "Immm", "property": "magnetic ground state among collinear orders", "method": {"name": "r²SCAN", "program": "dft", "known_error": "On metals with no moment on V to Ni or in an f shell in our tests, it told rightly whether a magnet has a net moment or is an antiferromagnet in 4 of 7, gave moments to 7 of 18 that have no magnetic order, and made weak magnets' moments several times too large. Its competing phases and elements may have used any of our builds. Put on one zero, their energies agreed within 0.13 meV per atom in nine of ten, but about one magnetic run in fifty ended in another state."}, "notes": ["The moments are spins alone, and a site's is that within a sphere whose radius is about 0.4 of its atom's shortest bond.", "r²SCAN can give a metal moments that are too large, or that the real one lacks, and can choose the wrong order."], "caution": "Some of these results are doubtful; see the notes after them.", "structure": {"cell": {"a": 4.214, "b": 6.14, "c": 8.962}, "sites": [["Y", "4i", 0, 0, 0.2988], ["Sc", "2b", 0, 0.5, 0.5], ["Ge", "4g", 0, 0.2831, 0]], "relaxed_in": "r²SCAN", "starting_structure": "a calculated one from the Alexandria database"}, "values": {"magnetic_order": "antiferromagnetic", "kind_of_order_is_decided_in_this_method": true, "net_moment_μB_per_formula_unit": 0.0, "site_moments_μB": {"Y": [0.14, -0.14], "Sc": [0.29, -0.29]}, "list_of_orders": [{"order": "the ground state's order (spins opposed in none of the Sc–Sc pairs at 4.21 Å, half at 5.83 Å and all at 6.15 Å)", "energy_meV_per_magnetic_atom": -48}, {"order": "parallel spins", "energy_meV_per_magnetic_atom": 0}, {"order": "spins opposed in all of the Sc–Sc pairs at 4.21 Å, half at 5.83 Å and all at 6.15 Å (no moment on Y)", "energy_meV_per_magnetic_atom": 18.5}, {"order": "spins opposed in all of the Sc–Sc pairs at 4.21 Å, half at 5.83 Å and none at 6.15 Å (no moment on Y)", "energy_meV_per_magnetic_atom": 23}]}, "ground_state": {"method": "r²SCAN", "program": "dft", "energy_above_hull_meV_per_atom": 88}, "notes_on_the_results": {"notes": ["By their coarse meshes of k-points, the list's energies can be several meV off.", "Another structure of this formula, one from Alexandria in space group P4/mbm, lies 52 meV per atom below the crystal.", "Spins are parallel out to 4.21 Å, and opposed in half of the Sc–Sc pairs at 5.83 Å and in all at 6.14 Å. The spins form alternating (011) layers, 5.1 Å apart.", "This is the lowest state found from 13 collinear starts. The list's distances and energies, per Sc, are from rougher runs with fewer k-points, on the structure relaxed from parallel spins. With the two compared states relaxed and with the full k-points, this state lies 49 meV per Sc below parallel spins. The list leaves out further states, from +30 up."]}}